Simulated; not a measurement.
{"formula": "CsNa2I3", "space_group": "Immm", "property": "orbital make-up of the electronic states", "method": {"name": "r²SCAN+rVV10, with Löwdin's projections of the states", "program": "our DFT code", "known_error": "In our tests on 61 crystals, our DFT code and VASP agreed within 0.05 eV on a centre and 1 point on a share nine times in ten, but another choice of orbitals often changes a share by 10 to 60% of itself, and typically moves a centre by 0.1 eV, or by 0.3 for an early metal's d and 0.7 for a metal's p."}, "notes": ["Our DFT code projects the states on free atoms' orbitals, made orthogonal by Löwdin's method, and our own script averages over energy, so counts and shares are approximate.", "A shell's centre is the mean energy of the middle 80% of its filled states, over all its element's atoms, and its marks are the means around their 10% and 90% points. Its count includes its share of the bonds, so a formally empty shell has one too.", "Energies are from the valence-band top, and states are counted down to −17 eV. A shell may have gaps between its marks, so its centre is a mean and needn't be a level. Weight in a distant band can pull a mark far out, and the centre too.", "The shares of the highest filled and the lowest empty state are means over any states that are degenerate with them. Those within 0.3 eV can differ, since a flatter band nearby can outweigh that state.", "The empty d shell of Cs isn't projected on, so the other atoms' shares take in part of that weight.", "These states are calculated without spin–orbit coupling, which would split Cs 5p and I 5p.", "The remaining notes are on the crystal's structure and ground state.", "The gap of a halide in r²SCAN+rVV10 is typically 25 to 35% too narrow, by our tests.", "With spin–orbit coupling a gap in r²SCAN+rVV10 is usually too narrow, so it needn't be nearer the real one than the gap without."], "caution": "Some of these results are doubtful; see the notes after them.", "structure": {"cell": {"a": 4.824, "b": 6.341, "c": 16.285}, "sites": [["Cs", "2a", 0, 0, 0], ["Na", "4i", 0, 0, 0.3111], ["I", "2c", 0.5, 0.5, 0], ["I", "4j", 0.5, 0, 0.1909]], "relaxed_in": "r²SCAN+rVV10", "starting_structure": "a calculated one, made by putting other elements into a structure from the Materials Project or the Crystallography Open Database and relaxing it with the learned potential PET-OMat"}, "values": {"filled_shells": {"Cs 5p": {"electrons_per_atom": 6.0, "centre_eV": -7.15, "lower_mark_eV": -7.2, "upper_mark_eV": -7.1}, "I 5p": {"electrons_per_atom": 5.7, "centre_eV": -0.87, "lower_mark_eV": -1.7, "upper_mark_eV": -0.2}}, "shares_within_0.3_eV_of_the_valence_band_top_percent": {"I 5p": 99, "the rest": 1}, "shares_within_0.3_eV_of_the_conduction_band_bottom_percent": {"I 5p": 3, "the rest": 97}, "shares_of_the_highest_filled_state_percent": {"I 5p": 99, "the rest": 1}, "shares_of_the_lowest_empty_state_percent": {"the rest": 100}}, "ground_state": {"method": "r²SCAN+rVV10", "program": "our DFT code", "energy_above_hull_meV_per_atom": 37, "magnetic_order": "none"}, "notes_on_the_results": {"notes": ["The highest energy at which Cs 5p holds most of the states is −7.01 eV, and the next band begins 4.95 eV above that.", "The rest of the states lies in shells that aren't named, such as most elements' outer s, or in no orbital, as between the atoms. At the conduction-band bottom it is so large that the named shells are a poor description. Most metals' empty p shells aren't projected on, so their neighbours' counts and shares take in part of that weight."]}, "run_times": {"this_property": ["Our DFT code, r²SCAN+rVV10 single point with density of states (6 atoms, 6×6×6 k-mesh, 12×12×12 k-mesh for the density of states): 34 s on 16 vCPUs (Intel Xeon)."]}}